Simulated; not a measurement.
{"formula": "CrNiIr", "space_group": "Imm2", "property": "altermagnetism and spin splitting", "method": {"name": "r²SCAN", "program": "dft", "known_error": "Its classing of a given order agreed with a second analysis for all 137 antiferromagnets in our tests, so it is as sure as the calculated order and structure."}, "notes": ["The values leave out spin–orbit coupling.", "The remaining notes are on the crystal's structure and ground state.", "r²SCAN puts the magnetic metals Cr, Fe and Co too low in energy beside many of their compounds, so one that has been made can seem unstable, most of all where that element is among its competing phases.", "r²SCAN can give a metal moments that are too large, or that the real one lacks, and can choose the wrong order."], "structure": {"cell": {"a": 2.656, "b": 3.629, "c": 7.768}, "sites": [["Cr", "2a", 0, 0, 0], ["Ni", "2a", 0, 0, 0.3338], ["Ir", "2a", 0, 0, 0.6676]], "relaxed_in": "r²SCAN", "starting_structure": "a calculated one from the Alexandria database"}, "values": {"is_altermagnet": false, "largest_spin_moment_within_a_sphere_μB": 2.22}, "ground_state": {"method": "r²SCAN", "program": "dft", "energy_above_hull_meV_per_atom": 77, "magnetic_order": "antiferromagnetic"}, "notes_on_the_results": {"notes": ["In the calculated order, spins are opposed in all of the Cr–Cr pairs at 2.66 Å and in all at 3.63 Å. The real crystal's pattern can be another.", "It isn't an altermagnet, since a translation takes one spin's atoms to the other's, which makes the two spins' bands the same at every k-point. None of the orders that were searched is one."]}}